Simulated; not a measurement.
{"formula": "Na2CeSnCl8", "space_group": "P2/m", "property": "electric field gradients and quadrupole couplings", "method": {"name": "r²SCAN+rVV10", "program": "dft", "known_error": "In our tests on 74 crystals, none a known magnet or with a U, 83 quadrupole couplings lay typically 10% from the measured ones, but small ones can be far off, and in four salts with nearly degenerate d orbitals Fe's Mössbauer splittings were mostly 1.6 to 3 times too large."}, "notes": ["The gradients are for atoms at rest. Vzz is the tensor's principal value of largest size. A coupling is the size of eQVzz/h, for the isotope's tabulated quadrupole moment Q (Stone, IAEA, INDC(NDS)-0833, 2021). A site's number counts its element's sites in the structure's order.", "Spin–orbit coupling is left out, which can move the gradients at and beside Ce and Sn. In our tests it moved some heavy elements' by next to nothing, and Bi's in Bi₂Se₃ by over half.", "The gradients are those of the magnetic state, whose order, uneven filling of the orbitals or slight distortion can give a site a gradient or an asymmetry that the structure's symmetry forbids. Where it makes a site's atoms differ, the largest is given. An NQR line leaves out the hyperfine field of that order, which would split it.", "The remaining notes are on the crystal's structure and ground state.", "r²SCAN leaves the 4f electron of trivalent Ce at the Fermi level, which can make an insulator a metal. A partly filled 4f shell has several states in r²SCAN, and a calculation can end in one that is up to 0.1 eV per atom above the lowest.", "Without a U, r²SCAN+rVV10 can turn an insulating oxide or halide with moments into a metal.", "r²SCAN+rVV10 can give a metal moments that are too large, or that the real one lacks, and can choose the wrong order."], "caution": "Some of these results are doubtful; see the notes after them.", "values": {"sites": {"Na": {"Vzz_1e21_V_per_m2": 0.46, "asymmetry": 0.5, "isotope": "23Na", "quadrupole_coupling_size_MHz": 1.17, "highest_NQR_line_MHz": 0.608}, "Ce": {"Vzz_1e21_V_per_m2": null}, "Sn": {"Vzz_1e21_V_per_m2": -10.3, "asymmetry": 0.3}, "Cl1": {"Vzz_1e21_V_per_m2": 2.71, "asymmetry": 0.75, "Vzz_axis": "towards a neighbouring Ce", "isotope": "35Cl", "quadrupole_coupling_size_MHz": 5.36, "highest_NQR_line_MHz": 2.92}, "Cl2": {"Vzz_1e21_V_per_m2": 14.6, "asymmetry": 0.2, "Vzz_axis": "towards a neighbouring Sn", "isotope": "35Cl", "quadrupole_coupling_size_MHz": 28.8, "highest_NQR_line_MHz": 14.5}, "Cl3": {"Vzz_1e21_V_per_m2": 8.67, "asymmetry": 0.88, "Vzz_axis": "towards a neighbouring Sn", "isotope": "35Cl", "quadrupole_coupling_size_MHz": 17.1, "highest_NQR_line_MHz": 9.6}}}, "structure": {"cell": {"a": 6.168, "b": 8.34, "c": 6.407, "beta": 92.35}, "sites": [["Na", "2i", 0, 0.2538, 0], ["Ce", "1g", 0.5, 0, 0.5], ["Sn", "1h", 0.5, 0.5, 0.5], ["Cl", "2m", 0.2385, 0, 0.1578], ["Cl", "2n", 0.2433, 0.5, 0.1706], ["Cl", "4o", 0.2678, 0.2541, 0.6546]], "relaxed_in": "r²SCAN+rVV10", "starting_structure": "a calculated one from the Alexandria database"}, "ground_state": {"method": "r²SCAN+rVV10", "program": "dft", "energy_above_hull_meV_per_atom": 108, "magnetic_order": "ferromagnetic"}, "notes_on_the_results": {"notes": ["In 10²¹ V/m², Vzz comes out as +11.0 (asymmetry 0.64) at Ce. That isn't given as a value, since the f shell may be partly filled, and this calculation can't be relied on for which of its orbitals are filled.", "By Löwdin's projections, Cl1's p orbital along the axis of Vzz holds 1.78 electrons, and the two across it 1.88 each on average; Cl2's p orbital along the axis of Vzz holds 1.67 electrons, and the two across it 1.94 each on average; Cl3's p orbital along the axis of Vzz holds 1.71 electrons, and the two across it 1.86 each on average. These counts move charge from anions to cations, so they compare only between sites with like neighbours, and to about 0.03 electron. In our tests such counts followed large changes of a gradient, but not always those of about 10%.", "At Na and Sn, a coarser mesh of k-points may change the gradient by up to a quarter, or by 0.04 × 10²¹ V/m² where it is small.", "Where the asymmetry is near 1, Vzz's sign and axis say little.", "The remaining notes are on the crystal's structure and ground state.", "The ground state's Fermi level lies about 0.4 eV below a gap of about 0.5 eV, with 1 hole between them for every 12 atoms.", "Spin–orbit coupling takes the ground state's density of states at the Fermi level from 0.59 to 0.16 per eV per atom. So large a change may come from a sharp peak, and is then unreliable."]}, "run_times": {"this_property": ["r²SCAN+rVV10 single point with electric field gradients, 2 runs (12 atoms, spin-polarised): 75 s (256 k-points) and 3.1 min (560 k-points) on 16 vCPUs (Intel Xeon).", "r²SCAN+rVV10 single point (12 atoms, 256 k-points, spin-polarised): 84 s on 16 vCPUs (Intel Xeon).", "Together these used 92 vCPU-minutes."]}}